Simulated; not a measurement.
{"formula": "Ba2CaPt4Sb3", "space_group": "P-4m2", "property": "Bader charges", "method": {"name": "r²SCAN+rVV10, with Bader's analysis of the density", "program": "our DFT code", "known_error": "In our tests on over 100 crystals, our DFT code's and VASP's mean charges of an element differed by 0.01 e in the median, and by about 0.3 e at most, in perchlorates, where our DFT code's match a calculation with all the electrons."}, "notes": ["Sites are numbered by element in the order of the structure's list, and are given only where an element's atoms differ by 0.05 e or more.", "A Bader charge is not an oxidation state: in a salt it's usually smaller, and in an alloy it also counts how the atoms share the space.", "Our own script averages the atoms' charges, and gives any maximum of the density on a bond between two like atoms of a non-metal or metalloid to those atoms.", "Electrons between the atoms, as in an electride, count as an atom's unless the density has a maximum there.", "The values leave out spin–orbit coupling."], "structure": {"cell": {"a": 4.72, "c": 10.934}, "sites": [["Ba", "2g", 0, 0.5, 0.2638], ["Ca", "1a", 0, 0, 0], ["Pt", "1c", 0.5, 0.5, 0.5], ["Pt", "1d", 0, 0, 0.5], ["Pt", "2g", 0, 0.5, 0.8619], ["Sb", "1b", 0.5, 0.5, 0], ["Sb", "2g", 0, 0.5, 0.6197]], "relaxed_in": "r²SCAN+rVV10", "starting_structure": "a calculated one from the Alexandria database"}, "values": {"mean_charges_e": {"Ba": 1.28, "Ca": 1.32, "Pt": -1.1, "Sb": 0.17}, "charges_of_unlike_sites_e": {"Pt1": -0.87, "Pt2": -0.89, "Pt3": -1.31, "Sb1": -0.19, "Sb2": 0.34}, "mean_basin_volumes_Å3": {"Ba": 25.7, "Ca": 13.3, "Pt": 26.8, "Sb": 23.9}}, "ground_state": {"method": "r²SCAN+rVV10", "program": "our DFT code", "energy_above_hull_meV_per_atom": 69, "magnetic_order": "none"}, "run_times": {"this_property": ["Our DFT code, r²SCAN+rVV10 single point with Bader charges (10 atoms, 384 k-points): 58 s on 4 vCPUs (AMD EPYC)."]}}